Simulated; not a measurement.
{"formula": "Ag2CdSnTe2Se2", "space_group": "Fmm2", "property": "point defect", "of": {"defect": "Te vacancy"}, "method": {"name": "r²SCAN+rVV10 supercell at one k-point, searched from several starting structures in PBEsol, corrected for its size, and set against HSE06's band edges", "program": "VASP 6.6.1, with our DFT code for the band edges and the permittivity, and pydefect 0.10.1 for the correction", "known_error": "Seven anion vacancies' levels were 0.6 eV from measured ones on average; formation energies were 0.5 eV off for Schottky and Frenkel pairs, nearly all in halides, and a like calculation of neutral oxygen vacancies was 0.8 eV off; those tests had no host whose gap r²SCAN closes."}, "notes": ["The remaining notes are on the crystal's structure and ground state.", "r²SCAN+rVV10 puts Cu's and Ag's filled d levels too high, so such a compound's gap is typically 0.6 to 1.1 eV too narrow, and can close."], "caution": "Some of these results are doubtful; see the notes after them.", "values": {"host_band_gap_eV": 0.41, "stable_charges": [0], "further_charges_may_be_stable": true, "transition_levels": [], "formation_energy_with_fermi_level_at_valence_band_top_eV": {"0": 1.43}, "formation_energy_with_fermi_level_in_mid_gap_eV": 1.43, "growth_for_these_energies": {"favours_the_defect": "most", "chemical_potentials_from_elements_at_0_K_eV": {"Te": 0.0}, "in_equilibrium_with": ["the phases into which the crystal would decompose, in its place", "elemental Te"]}}, "structure": {"cell": {"a": 8.651, "b": 8.917, "c": 12.577}, "sites": [["Ag", "8b", 0.25, 0.25, 0], ["Cd", "4a", 0, 0, 0.227], ["Sn", "4a", 0, 0, 0.733], ["Te", "8c", 0, 0.2483, 0.8635], ["Se", "8d", 0.2396, 0, 0.6099]], "relaxed_in": "r²SCAN+rVV10", "starting_structure": "a calculated one from the Open Quantum Materials Database"}, "ground_state": {"method": "r²SCAN+rVV10", "program": "our DFT code", "energy_above_hull_meV_per_atom": 49, "magnetic_order": "none"}, "notes_on_the_results": {"notes": ["Charges from +2 to 0 were calculated, in a supercell of 48 atoms whose images lie 11.7 Å apart. There, at one mean-value k-point, away from Γ, VASP relaxed six defect structures with PBEsol, and then, with r²SCAN+rVV10, the best at each charge that the defect held. A relaxation stops, often at its first step in the second functional, once it is predicted to gain under 4 meV more in the first or 8 meV in the second, and that gain is counted. One that runs out of steps may have up to 50 meV left. The size correction (after Kumagai and Oba) uses a static permittivity taken as 11.0 to 12.8 by axis. In our DFT code's perturbation theory with r²SCAN a polar vibration is too near zero in frequency to fix the permittivity, and that vibration is taken as real and very soft. That functional gives this crystal next to no gap, so the permittivity is a rough one, from a coarse k-mesh that avoids the points of high symmetry.", "Aligned by the mean electrostatic potential, HSE06's valence-band top lies 0.27 eV below r²SCAN+rVV10's, and its conduction-band bottom 0.12 eV above r²SCAN+rVV10's, whose gap is 0.02 eV with the supercell's settings. Since its bands meet or nearly do, r²SCAN+rVV10's edges needn't be the same states as HSE06's, so whatever rests on them is rough. Spin–orbit coupling is left out, and may narrow that gap by up to a few tenths of an eV. Unless it is said below, a deep level stays put while those edges move, so its depth changes by that edge's shift.", "The defect is neutral at every Fermi level, with no level in the gap.", "At a charge of 0, its 2 nearest Ag (at first 2.76 Å away) move about 0.55 Å outwards, its nearest Sn (at first 2.76 Å away) moves about 0.6 Å inwards, and its nearest Cd (at first 2.83 Å away) moves about 0.6 Å outwards.", "These energies put the crystal 49 meV per atom above its competing phases of other formulas, so it is taken as level with them, which narrows the chemical potentials' range or fixes them.", "No run was made at a negative charge, since the search stops where PBEsol shows no level of the defect's own for more electrons, so such a state isn't ruled out."]}, "run_times": {"this_property": ["Our DFT code, r²SCAN single point, 2 runs (8 atoms): 10 s (45 k-points) and 53 s (400 k-points) on 4 vCPUs (AMD EPYC).", "Our DFT code, r²SCAN single point with band energies, 2 runs (8 atoms, 200 k-points): 23 s (bands at 161 k-points) and 35 s (bands at 504 k-points) on 16 vCPUs (AMD EPYC).", "Our DFT code, r²SCAN single point with band energies, 2 runs (8 atoms): 9 s (75 k-points, bands at 4 k-points) and 30 s (200 k-points, bands at 12 k-points) on 4 vCPUs.", "Our DFT code, HSE06 single point with band energies, 2 runs (8 atoms, 75 k-points, bands at 4 k-points): 94 s to 2.6 min each on 16 vCPUs (AMD EPYC).", "Our DFT code, HSE06 single point (8 atoms, 75 k-points): 74 s on 16 vCPUs (AMD EPYC).", "Our DFT code, r²SCAN DFPT permittivity and Born charges with their ground state (8 atoms, 32 k-points): 7.1 min on 4 vCPUs (Intel Xeon 6975P-C).", "Our DFT code, r²SCAN DFPT Γ-point phonons with their ground state (8 atoms, 32 k-points): 37 min on 4 vCPUs (Intel Xeon 6975P-C).", "pydefect, finite-size charge corrections, 3 runs: 2 s each on 4 vCPUs, summing to 6 s.", "Its runs, timed or not, include those on the perfect crystal, and any on an element, but not those behind its hull of competing phases."]}}